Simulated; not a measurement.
{"formula": "C17H10Br2O4S", "space_group": "P-1", "property": "refractive index and optical absorption", "method": {"name": "r²SCAN+rVV10 by independent particles, moved to HSE06's gap, without excitons, local fields, phonons or spin–orbit coupling", "program": "dft", "known_error": "In our tests on three crystals of molecules or rare-gas atoms the refractive index was 6 to 9% too high, partly because their relaxed cells are denser than the measured ones."}, "notes": ["Local fields, which are strong in a molecule or a molecular ion, would lower the index most along its bonds, and can halve the birefringence, though they hardly changed a carbonate's.", "The onsets rest on HSE06's gap, which is too narrow in such crystals, and leave out excitons, which lower a real edge and so take back much of that error, or reverse it. In our two tests, that gap lay 0.3 and 0.4 eV above the measured edge of absorption.", "Coordinates of k are in the reciprocal axes of the conventional cell.", "The remaining notes are on the crystal's structure and ground state.", "In a crystal of molecules, the gap in r²SCAN+rVV10 was typically 35 to 45% narrower than by G₀W₀ in our tests."], "structure": {"cell": {"a": 6.786, "b": 10.221, "c": 11.558, "alpha": 89.95, "beta": 99.71, "gamma": 97.39}, "sites": [["C", "2i", 0.0144, 0.2092, 0.4775], ["C", "2i", 0.0396, 0.121, 0.3821], ["C", "2i", 0.0792, 0.9508, 0.1999], ["C", "2i", 0.0882, 0.9833, 0.8102], ["C", "2i", 0.1048, 0.8981, 0.7195], ["C", "2i", 0.1135, 0.5929, 0.3636], ["C", "2i", 0.1673, 0.7253, 0.548], ["C", "2i", 0.2094, 0.0548, 0.3907], ["C", "2i", 0.2184, 0.6298, 0.4701], ["C", "2i", 0.2278, 0.972, 0.3002], ["C", "2i", 0.2322, 0.6066, 0.0797], ["C", "2i", 0.2963, 0.7518, 0.652], ["C", "2i", 0.3308, 0.5585, 0.1834], ["C", "2i", 0.3435, 0.676, 0.0038], ["C", "2i", 0.3482, 0.3517, 0.8626], ["C", "2i", 0.4478, 0.3044, 0.966], ["C", "2i", 0.46, 0.4204, 0.7869], ["H", "2i", -0.0193, 0.6352, 0.3244], ["H", "2i", 0.0693, 0.589, 0.0568], ["H", "2i", 0.0962, 0.8845, 0.1301], ["H", "2i", 0.2059, 0.9969, 0.8868], ["H", "2i", 0.1854, 0.3342, 0.8415], ["H", "2i", 0.268, 0.7113, 0.9221], ["H", "2i", 0.3234, 0.0713, 0.4688], ["H", "2i", 0.3533, 0.5845, 0.5023], ["H", "2i", 0.385, 0.4562, 0.705], ["H", "2i", 0.4342, 0.7075, 0.6752], ["O", "2i", 0.0059, 0.4051, 0.2104], ["O", "2i", 0.1362, 0.225, 0.5697], ["O", "2i", 0.2713, 0.8339, 0.7354], ["O", "2i", 0.3221, 0.3977, 0.3568], ["S", "2i", 0.1876, 0.4724, 0.2806], ["Br", "2i", 0.2925, 0.2102, 0.0684], ["Br", "2i", 0.4604, 0.8853, 0.3117]], "relaxed_in": "r²SCAN+rVV10", "starting_structure": "a measured one from the Crystallography Open Database"}, "values": {"refractive_index_at_long_wavelengths": 1.88, "electronic_permittivity": 3.53, "refractive_index_at_589_nm": 1.96, "refractive_index_at_589_nm_by_polarisation": {"at 30° from b": 1.75, "at 20° from a": 1.99, "at 19° from c": 2.11}, "birefringence_at_long_wavelengths": 0.289, "birefringence_at_589_nm": 0.362, "abbe_number": 14, "onset_of_direct_absorption_at_1_per_μm_eV": 3.74, "onset_above_band_gap_eV": 0.0, "onset_of_direct_absorption_at_10_per_μm_eV": 3.76, "direct_absorption_at_589_nm_per_μm": 0, "efficiency_of_an_ideal_solar_cell_0.5_μm_thick_by_direct_absorption_percent": 0.4}, "ground_state": {"method": "r²SCAN+rVV10", "program": "dft", "energy_above_hull_meV_per_atom": 307, "magnetic_order": "none"}, "notes_on_the_results": {"notes": ["Every transition is moved up by 0.74 eV, which makes the least direct gap 3.74 eV, as in HSE06. That is also its band gap.", "The transition across r²SCAN+rVV10's least direct gap, at the zone-boundary point k = (0.5, 0, −0.5), is weak: its Kane energy 2|p|²/m is 0.47 eV, as a mean over polarisations. The first transition at that point whose mean Kane energy is 1 eV or more lies 0.16 eV higher. But absorption is strong just above that gap, so the transition across the least direct gap doesn't describe the edge.", "The polarisations' onsets lie close together: their spread, from where one reaches 1 per μm to where all do, is 0.07 eV.", "Up to 11 eV, the mean ε₂, smoothed by 0.1 eV, has peaks of 4.1 at 4.0 eV, 2.8 at 5.4 eV, 3.3 at 6.1 eV and 3.7 at 9.5 eV.", "The remaining notes are on the crystal's structure and ground state.", "Its volume ends 6% smaller than in the measured structure from which it began. The calculation leaves out thermal and zero-point expansion."]}, "run_times": {"this_property": ["HSE06 single point with band energies (68 atoms, 12 k-points, bands at 6 k-points): 42 s on 32 vCPUs (Intel Xeon).", "r²SCAN+rVV10 single point with independent-particle optics (68 atoms, 24 k-points, 301 bands, k·p interpolation between the k-points): 2.7 min on 16 vCPUs (Intel Xeon).", "r²SCAN+rVV10 single point with independent-particle optics (68 atoms, 24 k-points, 1 k-point for the optics, 99 empty bands): 52 s on 16 vCPUs (Intel Xeon).", "Together these used 79 vCPU-minutes."]}}